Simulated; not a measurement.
{"formula": "ZnIn2Cl8", "space_group": "C2/m", "property": "relaxed structure and formation energy", "method": {"name": "r²SCAN+rVV10", "program": "dft", "known_error": "On layered crystals in our tests, it missed measured formation enthalpies by 0.08 eV per atom and volumes by 1.9% on average. Its competing phases and elements may have used any of our builds. Put on one zero, their energies agreed within 0.13 meV per atom in nine of ten, but about one magnetic run in fifty ended in another state."}, "notes": ["The hull is built from a list of measured and predicted phases of these elements, in the same method. Most of those were relaxed by a learned potential and then loosely by DFT, which in a few left the potential's cell as it was.", "A label such as Cl1 counts that element's sites, in the structure's order.", "The formation energy is relative to hcp Zn, fcc In and Cl₂ molecules.", "Our list of phases has no other structure of this formula, so none was compared.", "The gap of a halide in r²SCAN+rVV10 is typically 25 to 35% too narrow, by our tests."], "values": {"formation_energy_eV_per_atom": -1.419, "energy_above_hull_meV_per_atom": 32, "cohesive_energy_eV_per_atom": 3.01, "band_gap_eV": 3.39, "gap_is_direct": false, "least_direct_gap_eV": 3.47, "density_g_per_cm3": 3.53, "volume_Å3_per_atom": 24.77, "magnetic_order": "none", "dimensions_of_bonding": 2, "is_polar": false, "nearest_neighbours_Å": {"Zn–Cl": 2.43, "In–Cl": 2.46}, "neighbours": {"Zn": "6 Cl (4 at 2.43 and 2 at 2.52 Å) [ZnCl₆ octahedron]", "In": "6 Cl (2 at 2.46, 2 at 2.52 and 2 at 2.64 Å) [InCl₆ octahedron, angles 85 to 94°]", "Cl1": "1 Zn at 2.52 Å and 2 In at 2.64 Å", "Cl2": "2 In at 2.52 Å (91° apart)", "Cl3": "1 Zn at 2.43 Å and 1 In at 2.46 Å (Zn–Cl–In 97°)"}, "shortest_distances_of_other_pairs_Å": {"In–In": 3.61, "Zn–In": 3.66}, "lowest_mixture_of_other_formulas": [{"formula": "InCl3", "space_group": "C2/m", "share_of_atoms": 0.727, "formation_energy_eV_per_atom": -1.461, "structure_is_by_analogy": true}, {"formula": "ZnCl2", "space_group": "P4_2/nmc", "share_of_atoms": 0.273, "formation_energy_eV_per_atom": -1.424, "structure_is_from": "the Materials Project"}], "energy_above_that_mixture_meV_per_atom": 32}, "structure": {"cell": {"a": 12.391, "b": 7.473, "c": 6.213, "beta": 108.67}, "sites": [["Zn", "2a", 0, 0, 0], ["In", "4h", 0, 0.2582, 0.5], ["Cl", "4i", 0.1247, 0, 0.7498], ["Cl", "4i", 0.3739, 0, 0.2659], ["Cl", "8j", 0.1146, 0.2315, 0.2441]], "relaxed_in": "r²SCAN+rVV10", "before_relaxation": {"source": "a calculated one from the Alexandria database", "space_group": "C2/m", "cell": {"a": 13.474, "b": 7.62, "c": 6.38, "beta": 103.6}, "sites": [["Zn", "2a", 0, 0, 0], ["In", "4h", 0, 0.2575, 0.5], ["Cl", "4i", 0.1127, 0, 0.7263], ["Cl", "4i", 0.3842, 0, 0.301], ["Cl", "8j", 0.1026, 0.2279, 0.2258]]}}, "notes_on_the_results": {"notes": ["DFT reaches this structure both by itself and after a learned potential has taken the relaxation's first steps. No distortion of lower symmetry was looked for, except any that an order of spins or orbitals brings, so the crystal may be unstable against one.", "Through its 6 Cl, Zn shares edges with 4 In. Through its 6 Cl, In shares edges with 2 Zn and 2 In.", "The strongest bonds, judged by their lengths, form layers, and the shortest contact between those is Cl–Cl at 3.61 Å.", "No moments survive from a start with parallel spins.", "The band gap is indirect, from the zone-boundary point k = (0, 0, 0.5) to Γ. The least direct gap lies at Γ. Here k is in the reciprocal axes of the conventional cell."]}, "run_times": {"relaxation_and_ground_state": ["The learned potential PET-MAD, first guess at the structure, which DFT may not use (11 atoms): 10 s on 4 vCPUs (AMD EPYC).", "r²SCAN+rVV10 single point, 2 runs (11 atoms, spin-polarised): 17 s (36 k-points) and 18 s (30 k-points) on 4 vCPUs (Intel Xeon).", "r²SCAN+rVV10 relaxation, 3 runs (11 atoms): from 6 s (150 k-points, 2 steps) to 10 s (36 k-points, 8 steps) on 16 vCPUs (Intel Xeon), summing to 25 s.", "r²SCAN+rVV10 relaxation (11 atoms, 24 k-points, 5 steps): 18 s on 4 vCPUs (Intel Xeon).", "r²SCAN+rVV10 single point with band energies (11 atoms, 36 k-points, bands at 88 k-points): 8 s on 16 vCPUs (Intel Xeon).", "r²SCAN+rVV10 single point with band energies (11 atoms, 36 k-points, bands at 19 k-points): 12 s on 4 vCPUs (Intel Xeon).", "Together these used 14 vCPU-minutes."]}}